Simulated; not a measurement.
{"material": "monolayer WSi₂N₄ on Ni(111)", "family": "contacts to monolayer semiconductors", "design": {"channel": "WSi2N4", "contact": "Ni", "face": null}, "method": "r²SCAN+rVV10 with PAW at 420 eV and 0.1 eV of Gaussian smearing relaxes one sheet on a slab at least 6.5 Å thick, from a structure that the learned potential PET-MAD has chosen and relaxed. A metal's values are the mean of two thicknesses. The free sheet's band edges are HSE06's, with spin–orbit shifts from r²SCAN in VASP.", "check_against_measurements": {"summary": "Against published spectra of 18 monolayers on clean conductors (such as those of Bruix et al.), hole barriers were 0.20 eV off (root mean square, and 0.64 at worst), and the change from one channel to another 0.13 eV off, while three monolayer transistors' electron barriers (Xing et al. and Liu et al.) were 0.16 to 0.63 eV under the calculated ones. The change from one contact to another is much less sure: in those spectra it was 0.23 eV off, no better than predicting no change (0.20), and in devices, mostly of thicker flakes that were calculated as one sheet, it was 0.34 eV off against 0.42, a gain that rests on one laboratory's series, with only 5 of 14 large calculated changes measured at half their size or more. One more measured contact gave no result, as its relaxation didn't settle. A later comparison, with one spectrum each of MoSSe, WSSe, PtTe₂, phosphorene, arsenene and PbI₂ (such as that of Sakano et al.), was worse: their hole barriers were 0.38 eV off (0.73 for phosphorene), and a change of channel 0.41 eV, against 0.73 for predicting none. Beyond those, only the dichalcogenides of Mo and W, PtSe₂, InSe and GaSe were compared. The other properties, the metallic compounds and most of the other contacts weren't.", "properties": {"electron barrier": {"bar": "missed, with an error of 0.23 eV in a change of contact in spectra, against 0.20 for predicting no change, though it met the bar in devices and, over all the spectra, for a change of channel", "least_change_taken_as_resolved": "0.45 eV"}, "hole barrier": {"bar": "missed, with an error of 0.23 eV in a change of contact in spectra, against 0.20 for predicting no change, though it met the bar in devices and, over all the spectra, for a change of channel", "least_change_taken_as_resolved": "0.45 eV"}}, "failed": {"a barrier's change between two contacts, against spectra": "an error in a change of 0.23 eV, against a bar of 0.40 and 0.20 for predicting no change, though it beat that against devices"}}, "no_result": "The electrons did not reach self-consistency.", "run_times": ["starting structure from the learned potential PET-MAD, 2 runs (41 to 45 atoms): 52 to 67 s each on 16 vCPUs (AMD EPYC).", "r²SCAN+rVV10 relaxation in our DFT code, 2 runs (41 to 45 atoms): 1,367 to 3,322 s each on 16 vCPUs (AMD EPYC, Intel Xeon).", "r²SCAN+rVV10 single point in our DFT code, with no result: 1,630 s on 60 vCPUs (AMD EPYC).", "r²SCAN+rVV10 single points on the whole and its two parts in our DFT code, 2 runs (41 to 45 atoms): 432 to 488 s each on 16 vCPUs (AMD EPYC).", "r²SCAN+rVV10 single point in our DFT code (45 atoms): 495 s on 60 vCPUs (AMD EPYC)."]}